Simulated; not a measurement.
{"formula": "InNb3Te3", "space_group": "P2_1/m", "property": "relaxed structure and formation energy", "method": {"name": "r²SCAN+rVV10", "program": "dft"}, "notes": ["A learned potential took the relaxation's first steps, and DFT finished it. No distortion of lower symmetry was looked for, except any that an order of spins or orbitals brings, so the crystal may be unstable against one.", "The values with spin–orbit coupling rest on a further run, with no atom moved. All the others leave it out.", "The hull is built from a list of measured and predicted phases of these elements, in the same method. Most of those were relaxed by a learned potential and then loosely by DFT, which in a few left the potential's cell as it was.", "In our tests the cohesive energies of 22 transition metals missed by 0.4 eV per atom on average, and a compound carries its elements' errors in proportion.", "The states at the Fermi level are averaged over about 0.1 eV.", "A label such as Nb1 counts that element's sites, in the structure's order.", "The formation energy is relative to fcc In, bcc Nb and trigonal Te.", "Our list of phases has no other structure of this formula, so none was compared."], "values": {"formation_energy_eV_per_atom": -0.394, "energy_above_hull_meV_per_atom": 65, "cohesive_energy_eV_per_atom": 4.75, "band_gap_eV": 0.0, "states_at_fermi_level_per_eV_per_atom": 0.39, "unenhanced_sommerfeld_coefficient_mJ_per_K2_per_mol_of_atoms": 0.92, "density_g_per_cm3": 7.33, "volume_Å3_per_atom": 25.14, "magnetic_order": "none", "formation_energy_with_spin_orbit_eV_per_atom": -0.389, "band_gap_with_spin_orbit_eV": 0.0, "states_at_fermi_level_with_spin_orbit_per_eV_per_atom": 0.42, "dimensions_of_bonding": 3, "is_polar": false, "nearest_neighbours_Å": {"Nb–Nb": 2.68, "Nb–Te": 2.81, "In–Te": 3.27}, "neighbours": {"In": "9 Te at 3.27 to 3.87 Å and 2 Nb at 3.47 and 3.73 Å", "Nb1 and Nb3": "6 Nb at 2.68 to 3.26 Å, 4 Te at 2.81 to 2.89 Å and 1 In at 3.47 to 3.73 Å", "Nb2": "8 Nb (6 at 2.68 to 2.95 and 2 at 3.49 Å) and 4 Te (1 at 2.90, 1 at 2.95 and 2 at 3.12 Å)", "Te1": "4 Nb (2 at 2.84, 1 at 2.89 and 1 at 2.90 Å) and 3 In (2 at 3.46 and 1 at 3.66 Å)", "Te2": "4 Nb (1 at 2.82, 1 at 2.83 and 2 at 3.12 Å) and 3 In (2 at 3.27 and 1 at 3.50 Å)", "Te3": "4 Nb (1 at 2.81, 2 at 2.84 and 1 at 2.95 Å) and 3 In (2 at 3.38 and 1 at 3.87 Å)"}, "lowest_mixture_of_other_formulas": [{"formula": "Nb3Te4", "space_group": "P6_3/m", "share_of_atoms": 0.517, "formation_energy_eV_per_atom": -0.561, "structure_is_from": "the Materials Project"}, {"formula": "Nb9Te8", "space_group": "P1", "share_of_atoms": 0.283, "formation_energy_eV_per_atom": -0.492, "structure_is_by_analogy": true}, {"formula": "Nb2In5", "space_group": "P4/mbm", "share_of_atoms": 0.2, "formation_energy_eV_per_atom": -0.149, "structure_is_by_analogy": true}], "energy_above_that_mixture_meV_per_atom": 65}, "structure": {"cell": {"a": 9.056, "b": 4.86, "c": 9.152, "beta": 119.1}, "sites": [["In", "2e", 0.1959, 0.25, 0.3546], ["Nb", "2e", 0.3262, 0.25, 0.0558], ["Nb", "2e", 0.4642, 0.25, 0.8497], ["Nb", "2e", 0.7262, 0.25, 0.1617], ["Te", "2e", 0.0986, 0.25, 0.6987], ["Te", "2e", 0.5981, 0.25, 0.3881], ["Te", "2e", 0.8141, 0.25, 0.9066]], "relaxed_in": "r²SCAN+rVV10", "before_relaxation": {"source": "a calculated one from the Open Quantum Materials Database", "space_group": "P2_1/m", "cell": {"a": 9.187, "b": 4.866, "c": 9.295, "beta": 118.81}, "sites": [["In", "2e", 0.1922, 0.25, 0.3563], ["Nb", "2e", 0.3244, 0.25, 0.0503], ["Nb", "2e", 0.4663, 0.25, 0.8508], ["Nb", "2e", 0.7234, 0.25, 0.1603], ["Te", "2e", 0.1024, 0.25, 0.6964], ["Te", "2e", 0.5895, 0.25, 0.3802], ["Te", "2e", 0.8161, 0.25, 0.9098]]}}, "notes_on_the_results": {"notes": ["Through its 9 Te, In shares faces with 2 In and 3 Nb, edges with 6 In and 6 Nb, and corners with 15 Nb. Through its 4 Te, each Nb shares a face with 1 In, edges with 2 In and 4 Nb, and corners with 5 In and 4 Nb (Nb–Te–Nb 55 to 118°).", "No lower state came from starting with parallel or opposed spins. The first, coarse run had moments, which died in the relaxation."], "on_the_method": {"known_error": "On compounds with a large volume per atom in our tests, it missed measured formation enthalpies by 0.06 eV per atom and volumes by 1.7% on average. Its competing phases and elements may have used any of our builds. Put on one zero, their energies agreed within 0.13 meV per atom in nine of ten, but about one magnetic run in fifty ended in another state."}}, "run_times": {"relaxation_and_ground_state": ["The learned potential PET-MAD, first guess at the structure, which DFT may not use (14 atoms): 12 s on 4 vCPUs (Intel Xeon).", "r²SCAN+rVV10 single point (14 atoms, 32 k-points, spin-polarised): 25 s on 4 vCPUs (AMD EPYC).", "r²SCAN+rVV10 single point, 10 runs (light settings): from 8 s (14 atoms, 96 k-points) to 52 s (14 atoms, 96 k-points, spin-polarised) on 16 vCPUs, summing to 3.3 min.", "r²SCAN+rVV10 relaxation, 3 runs (14 atoms): from 27 s (240 k-points, 5 steps) to 88 s (112 k-points, spin-polarised, 14 steps) on 16 vCPUs (AMD EPYC), summing to 3.3 min.", "r²SCAN+rVV10 single point with band energies (14 atoms, 120 k-points, bands at 208 k-points): 29 s on 16 vCPUs (Intel Xeon).", "r²SCAN+rVV10 single point with density of states (14 atoms, 60 k-points, 480-point k-mesh for the density of states): 32 s on 16 vCPUs (AMD EPYC).", "r²SCAN+rVV10+SOC single point with density of states (14 atoms, 60 k-points, 480-point k-mesh for the density of states): 71 s on 16 vCPUs (AMD EPYC).", "Together these used 2.4 vCPU-hours."]}}